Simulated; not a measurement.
{"formula": "KLiYF5", "space_group": "P2_1/c", "property": "elastic stiffness", "method": {"name": "r²SCAN, from the stresses under strains of about 1% with the atoms relaxed, at 0 K", "program": "dft", "known_error": "In our tests of r²SCAN on semiconductors and insulators without moments, the bulk modulus was typically 6% from the measured one (167 crystals), and the shear modulus 4%, mostly too high (57)."}, "notes": ["The constants are the independent ones, in Voigt's notation, with x along a and y in the plane of a and b.", "The first three moduli are a polycrystal's, as Hill's means of Reuss's and Voigt's bounds, and they give the sound speeds and the Debye temperature. The hydrostatic bulk modulus is a single crystal's, in the limit of zero pressure. The minimum conductivity is Cahill's estimate of what vibrations alone would carry in the same solid fully disordered, at high temperature, and isn't the crystal's.", "An elastically stable crystal can still have unstable vibrations.", "The remaining notes are on the crystal's structure and ground state.", "The gap of a halide in r²SCAN is typically 25 to 35% too narrow, by our tests."], "structure": {"cell": {"a": 6.447, "b": 11.697, "c": 6.269, "beta": 113.58}, "sites": [["K", "4e", 0.0551, 0.1508, 0.0408], ["Li", "4e", 0.4394, 0.745, 0.5391], ["Y", "4e", 0.3176, 0.5026, 0.18], ["F", "4e", 0.044, 0.5095, 0.8249], ["F", "4e", 0.276, 0.6966, 0.2218], ["F", "4e", 0.2908, 0.175, 0.7834], ["F", "4e", 0.3345, 0.5331, 0.549], ["F", "4e", 0.4619, 0.1058, 0.4627]], "relaxed_in": "r²SCAN", "starting_structure": "a measured one from the Crystallography Open Database"}, "values": {"bulk_modulus_GPa": 55.8, "shear_modulus_GPa": 27.9, "young_modulus_GPa": 71.7, "poisson_ratio": 0.29, "elastically_stable": true, "elastic_constants_GPa": {"C11": 90.9, "C12": 37.1, "C13": 48.5, "C22": 82.8, "C23": 32.6, "C33": 104, "C44": 27.4, "C55": 37.8, "C66": 24.5, "C15": 7.8, "C25": 3.2, "C35": 14.9, "C46": -0.4}, "density_g_per_cm3": 3.52, "hydrostatic_bulk_modulus_GPa": 54.4, "bulk_modulus_bounds_GPa": [54.4, 57.1], "shear_modulus_bounds_GPa": [27.2, 28.5], "universal_anisotropy_index": 0.3, "bulk_over_shear_modulus": 2.0, "young_moduli_along_x_y_z_GPa": [61.6, 65.5, 72.2], "linear_compressibilities_along_x_y_z_per_TPa": [5.36, 7.75, 5.25], "longitudinal_sound_speed_km_per_s": 5.13, "transverse_sound_speed_km_per_s": 2.81, "mean_sound_speed_km_per_s": 3.13, "debye_temperature_K": 392, "minimum_lattice_thermal_conductivity_W_per_m_K": 1.1}, "ground_state": {"method": "r²SCAN", "program": "dft", "energy_above_hull_meV_per_atom": 0, "magnetic_order": "none"}, "run_times": {"this_property": ["r²SCAN relaxation in a fixed cell for the elastic constants, 9 runs (32 atoms, 48 k-points): from 13 s (1 step) to 32 s (5 steps) on 16 vCPUs (AMD EPYC), summing to 3.3 min."]}}